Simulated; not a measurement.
{"formula": "TiOCl", "space_group": "Pmmn", "property": "relaxed structure and ground state", "method": {"name": "PBE0", "program": "dft", "in_general": "The crystal is relaxed with density functional theory in a plane-wave PAW code, using PBE0, a hybrid functional with a quarter of exact exchange, with spin. DFT starts from a learned potential's guess (PET-MAD or PET-OMat) where that lies near the starting structure, and from the starting structure too where the guess goes far. A few collinear magnetic orders are tried wherever a moment survives, and the relaxation keeps the starting symmetry unless such an order lowers it. All this is at 0 K, for perfectly ordered crystals, without zero-point energy, spin–orbit coupling, a Hubbard U or long-range dispersion forces. Here r²SCAN relaxes each crystal first and searches its magnetic orders. PBE0 then relaxes it again on a coarser k-mesh, and its energy is corrected to the usual mesh by the change that r²SCAN shows between the two. In HSE06, where we tested it, that leaves an error of about 2 meV per atom in an insulator, and up to 20 in a metal. Where both functionals give a crystal no moments and a gap of over 0.15 eV, and r²SCAN shows that the coarser mesh displaces its structure, that is corrected in the same way."}, "values": {"volume_Å3_per_atom": 19.2, "density_g_per_cm3": 2.86, "band_gap_eV": 3.09, "least_direct_gap_eV": 3.18, "magnetic_order": "antiferromagnetic", "net_spin_moment_μB_per_formula_unit": 0.0, "largest_atomic_spin_moment_μB": 0.68}, "structure": {"origin_choice": 2, "cell": {"a": 3.405, "b": 3.772, "c": 8.969}, "sites": [["Ti", "2a", 0.25, 0.25, 0.106], ["O", "2b", 0.25, 0.75, 0.0483], ["Cl", "2b", 0.25, 0.75, 0.7038]], "relaxed_in": "PBE0", "starting_structure": "a measured one from the Crystallography Open Database", "before_relaxation": {"space_group": "Pmmn", "origin_choice": 2, "cell": {"a": 3.361, "b": 3.786, "c": 8.045}, "sites": [["Ti", "2a", 0.25, 0.25, 0.1193], ["O", "2b", 0.25, 0.75, 0.0554], ["Cl", "2b", 0.25, 0.75, 0.668]]}}, "measured": ["Measured at an unlisted temperature: a = 3.361 Å, b = 3.786 Å and c = 8.045 Å (Zhurnal Neorganicheskoi Khimii 35, 1945, 1990; COD 1534961). The relaxed volume is 12.5% larger. In the measured cell, the relaxed fractional coordinates put every atom within 0.29 Å of its measured place."], "notes_on_the_results": {"notes": ["Relaxed TiOCl: space group Pmmn, 6 atoms in the primitive cell, 19.20 Å³ per atom, 2.86 g/cm³", "Neighbours: Ti has 4 O (2 at 1.96 and 2 at 2.19 Å, the nearest two 149° apart) and 2 Cl at 2.41 Å [TiO₄Cl₂ octahedron, uneven bonds, angles 80 to 102°]. O has 4 Ti (2 at 1.96 and 2 at 2.19 Å, the nearest two 149° apart). Cl has 2 Ti at 2.41 Å (90° apart). The shortest Ti–Ti distance is 3.17 Å.", "The strongest bonds, judged by their lengths, form layers, and the shortest contact between those is Cl–Cl at 4.45 Å.", "DFT ends in this structure both from the starting structure and from a learned potential's guess. Those two relaxations were in r²SCAN, from whose result PBE0 went on.", "Formation energy: −2.640 eV per atom, from ω-Ti (space group P6/mmm; PBE0 puts this form 12 meV per atom lower than hcp Ti), O₂ molecules and Cl₂ molecules.", "Magnetism: antiferromagnetic, with no net moment. Spins are opposed in half of the Ti–Ti pairs at 3.17 Å and in all at 3.41 Å. The spins form alternating (102) layers, 2.7 Å apart. The pairs that O bridges at over 140° are Ti–O–Ti at 3.77 Å (149°), all parallel. The moments within atomic spheres, whose radii are about 0.4 of each atom's shortest bond and so grow with it, are Ti ±0.68 μB. r²SCAN searched the magnetic orders from 14 collinear starts, and its best with opposed spins was then relaxed in PBE0, as were parallel spins. In PBE0 it lies 13.6 meV per Ti below them, give or take 12 on these k-meshes. So that difference isn't given as the energy between orders. In r²SCAN itself, the best order with opposed spins lies 23 meV per Ti below parallel spins. The parallel state has little or no gap there.", "r²SCAN had relaxed the crystal to 17.64 Å³ per atom.", "Band gap (PBE0): 3.09 eV, indirect. The least direct gap is 3.18 eV. That is in the zone of the magnetic cell, which is twice as large as the crystal's primitive cell and folds its bands. On this structure r²SCAN's gap is 0.30 eV, and its least direct gap is 0.36 eV."]}, "run_times": {"this_calculation": ["r²SCAN single point, 40 runs: from 4 s (6 atoms, 168 k-points, light settings) to 32 s (6 atoms, 720 k-points, spin-polarised) on 4 vCPUs, summing to 8.0 min.", "r²SCAN single point, 3 runs (spin-polarised): from 4 s (12 atoms, 168 k-points) to 23 s (24 atoms, 54 k-points, light settings) on 16 vCPUs, summing to 49 s.", "r²SCAN relaxation, 13 runs (spin-polarised): from 6 s (6 atoms, 336 k-points, 6 steps) to 1.9 min (12 atoms, 440 k-points, 14 steps) on 16 vCPUs, summing to 5.7 min.", "r²SCAN relaxation (6 atoms, 144 k-points, spin-polarised, 5 steps): 22 s on 4 vCPUs (Intel Xeon).", "PBE0 single point, 3 runs (spin-polarised): from 13 s (6 atoms, 108 k-points) to 28 s (12 atoms, 36 k-points) on 16 vCPUs, summing to 60 s.", "PBEsol+U single point, 4 runs (spin-polarised): from 6 s (6 atoms, 24 k-points) to 8 s (12 atoms, 18 k-points) on 4 vCPUs (Intel Xeon), summing to 29 s.", "PBEsol+U search for the lowest filling of the orbitals, 2 runs (spin-polarised, light settings): 19 s (6 atoms, 24 k-points) and 51 s (12 atoms, 18 k-points) on 4 vCPUs (Intel Xeon).", "PBE0 single point, 2 runs (spin-polarised): 34 s (6 atoms, 108 k-points) and 83 s (12 atoms, 54 k-points) on 16 vCPUs (AMD EPYC).", "PBE0 relaxation, 4 runs (spin-polarised): from 14 s (6 atoms, 72 k-points, 2 steps) to 2.5 min (12 atoms, 54 k-points, 11 steps) on 16 vCPUs, summing to 4.6 min.", "r²SCAN single point with band energies, 2 runs (12 atoms, 168 k-points, spin-polarised): 7 s (bands at 10 k-points) and 11 s (bands at 159 k-points) on 16 vCPUs (AMD EPYC).", "PBE0 single point with band energies (12 atoms, 36 k-points, bands at 1 k-point, spin-polarised): 26 s on 16 vCPUs (AMD EPYC).", "Together these used 4.6 vCPU-hours."]}}